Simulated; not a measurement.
{"material": "amorphous SiO₂/largely crystalline HfO₂ with an oxide layer of Tm", "family": "dipole layers between amorphous silica and largely crystalline hafnia", "design": {"dopant": "Tm", "codopant": null, "share": 50}, "added_cations_1e14_per_cm2": {"Tm": 7.26}, "method": "Learned potentials made this structure. NEP89 quenched the two films, and PET-MAD relaxed them, and then, with every mass set to 25 u, melted the middle of the stack at 5000 K, held it at 3200 K for 4.5 ps, cooled it to 1400 K in 9 ps and then to 100 K, and relaxed it. r²SCAN in our DFT code at 500 eV (PAW, Γ point, dipole correction) then relaxed it for up to 12 steps, towards 0.12 eV/Å. Atoms tagged 0 stayed where the potentials put them, and those tagged 2 moved as one body. The undoped stacks' and crystalline oxides' values were calculated beforehand in our DFT code, with the same PAW files. A threshold shift is the vacuum step of a blank, which is the same stack with a layer of HfO₂, less this stack's. The learned potential is poor for open 4f shells, so it melted Lu in place of Tm, and only the DFT relaxation tells the two apart. There Tm is trivalent, with its 4f electrons held in the core, so their levels are left out of the gap.", "check_against_measurements": "This method missed its check: for six elements, differences between mean shifts were 0.32 V off, where 0.25 was allowed and predicting no change gives 0.44. That supports a large change's direction, and not its size. The other quantities are unchecked. No measured shift was compared for Tm.", "limits": "There is no silicon channel, gate metal or fixed charge, and the layer was put at the interface by hand. The potentials have no explicit long-range electrostatics. PET-MAD's energies favour large dipoles more than r²SCAN's do, so it probably exaggerates differences between layers. The slab's free faces can set its gap. The melt's height is fixed by an assumed volume for each oxide, which the added thickness mostly repeats.", "note": "This is one small glass. Its step scatters from glass to glass by 0.6 to 1.2 V, depending on the layer, so only the mean of many is a prediction. A state's shares are as our DFT code divides it among the atoms, and another division would give other shares.", "caution": "Some of these results are doubtful; see the notes after them.", "zero_of_the_shifts": "The blank only adds HfO₂ to HfO₂, which should shift nothing, yet its vacuum step lies 0.26 ± 0.05 V from that of the stack with no layer, for an unknown cause. So the zero of these shifts is unsure by about that much, and those from the blank were mostly more negative than the measured ones.", "threshold_shift_of_all_cells_V": {"mean": -0.266, "standard_error": 0.083, "cells": 126, "mean_from_the_stack_with_no_layer": -0.01}, "r2SCAN": {"vacuum_step_hafnia_less_silica_eV": -1.073, "slab_gap_eV": 4.236, "highest_filled_state_shares": {"O": 0.96, "Si": 0.01, "Hf": 0.02, "Tm": 0.01}, "lowest_empty_state_shares": {"O": 0.59, "Si": 0.04, "Hf": 0.11, "Tm": 0.26}, "threshold_shift_V": -0.278, "largest_force_left_eV_per_angstrom": 0.078, "dopants": {"Tm": {"effective_coordination_number": 4.94, "oxygen_bond_angstrom": 2.174, "share_of_its_oxygens_on_Si": 0.47, "share_of_its_oxygens_on_Hf": 0.63}}, "Si_O_Si_bridges": 38, "oxygens_on_one_Si": 19, "O_O_bonds": 0}, "structure_from_the_learned_potentials": {"cell_angstrom": [10.5, 10.5, 29.0], "elements": "O O O O Si O O Si O Si O Si O O O O O Si Si O O Si Si Si O Si O O O Si O O O Si Si O O O Si O Si O O Si O Si O O Si O O O O O Si O O O O O O Si O Si Si O O O Si O O Si O O Hf O O O O O Hf O Hf Hf O O O Hf Hf O Hf Hf O O Hf Hf O O O O O O O O O Hf O O Hf Hf O O O O O O O Hf O O O Hf Hf Hf O Hf Hf O O O Hf O O O Hf O O O Hf O Hf O Hf O Tm Tm O O Tm Tm O Tm O Tm Tm O O O O Tm O O O O", "tags": "11101010110011101010101001111111010100000111000000000001100111001111000111221212221211212222211111112212122121221211212111211122221221122111212211111111111111111111", "positions_angstrom": [[2.633, 6.14, 11.331], [7.59, 8.293, 9.575], [9.784, 2.735, 11.905], [5.884, 2.443, 5.524], [0.622, 1.915, 11.51], [0.564, 1.267, 5.439], [7.246, 1.857, 12.196], [8.22, 1.629, 8.324], [8.775, 6.062, 9.452], [3.749, 5.44, 10.456], [4.979, 0.571, 7.289], [3.121, 4.092, 7.706], [5.879, 8.896, 11.629], [9.33, 6.187, 14.738], [4.274, 9.068, 16.21], [8.508, 2.124, 5.284], [5.63, 6.362, 18.458], [9.2, 8.319, 5.901], [1.554, 8.579, 8.979], [8.0, 7.351, 5.295], [5.681, 0.679, 10.007], [5.835, 0.018, 8.542], [7.343, 8.456, 11.157], [1.862, 1.843, 8.801], [3.276, 1.653, 5.655], [4.44, 7.809, 9.053], [8.393, 2.083, 9.835], [3.131, 5.0, 9.02], [10.061, 5.631, 11.72], [3.947, 9.357, 14.597], [7.817, 4.307, 11.228], [0.423, 8.77, 10.01], [7.012, 6.582, 7.572], [8.644, 5.695, 11.041], [3.934, 6.487, 6.194], [3.03, 8.519, 9.544], [9.583, 1.3, 7.521], [5.411, 6.386, 5.499], [4.66, 1.943, 6.474], [0.157, 7.94, 5.252], [6.974, 6.236, 5.971], [0.663, 0.537, 12.299], [3.172, 1.966, 9.761], [8.262, 2.736, 11.314], [1.915, 0.639, 7.709], [9.534, 1.0, 5.917], [1.792, 3.168, 7.838], [2.84, 7.321, 5.334], [8.152, 7.243, 8.532], [7.395, 0.229, 8.136], [2.162, 9.77, 5.448], [4.149, 7.168, 7.635], [7.429, 4.682, 5.652], [3.195, 5.057, 6.419], [1.643, 8.293, 5.831], [9.12, 0.923, 18.003], [4.856, 6.614, 10.075], [9.048, 9.944, 5.65], [7.467, 2.858, 7.566], [7.777, 6.954, 11.805], [4.238, 4.032, 11.137], [3.458, 2.595, 11.258], [4.41, 3.12, 7.563], [1.981, 0.748, 6.064], [4.082, 6.403, 14.527], [0.664, 1.679, 9.871], [5.431, 8.98, 8.683], [1.929, 2.895, 11.882], [7.337, 3.072, 5.958], [9.196, 7.953, 7.504], [1.437, 8.235, 7.428], [10.138, 7.701, 14.686], [5.562, 6.079, 14.051], [3.096, 5.897, 18.431], [2.245, 0.569, 23.32], [0.493, 6.967, 23.744], [2.166, 0.88, 17.592], [2.249, 9.815, 21.736], [5.845, 8.827, 18.128], [5.746, 9.823, 21.733], [9.244, 0.57, 23.318], [5.746, 7.296, 21.933], [9.273, 10.056, 19.623], [5.745, 0.572, 23.317], [0.562, 0.636, 19.772], [0.721, 7.625, 13.453], [5.745, 2.046, 21.927], [5.88, 0.436, 11.978], [7.497, 8.409, 22.216], [7.496, 4.527, 23.69], [5.745, 5.822, 23.321], [0.497, 3.155, 22.218], [3.997, 4.526, 23.693], [8.992, 8.656, 14.022], [7.464, 7.411, 18.364], [7.535, 2.105, 18.483], [2.194, 8.508, 18.061], [3.974, 6.367, 16.181], [0.487, 5.986, 19.555], [5.971, 3.472, 18.091], [0.496, 4.525, 23.69], [9.246, 7.291, 21.924], [7.461, 8.662, 20.086], [7.499, 6.969, 23.743], [7.445, 0.719, 19.943], [7.496, 3.159, 22.216], [2.246, 7.288, 21.93], [0.484, 8.659, 20.008], [3.994, 8.407, 22.22], [9.265, 4.85, 19.591], [7.496, 9.777, 23.691], [0.494, 9.775, 23.687], [0.985, 5.796, 16.82], [2.246, 2.038, 21.929], [4.05, 3.701, 20.046], [6.027, 0.886, 17.717], [3.994, 6.968, 23.748], [5.881, 4.744, 19.614], [9.247, 2.041, 21.929], [9.154, 8.673, 18.183], [7.599, 5.944, 19.882], [2.631, 4.716, 16.449], [3.995, 3.158, 22.218], [4.074, 7.636, 17.869], [3.638, 7.88, 13.976], [2.232, 9.972, 19.503], [2.245, 5.818, 23.322], [5.745, 4.574, 21.735], [3.995, 1.718, 23.744], [3.997, 9.776, 23.693], [2.119, 4.75, 19.698], [7.494, 1.72, 23.742], [9.243, 9.819, 21.733], [3.978, 0.664, 19.629], [5.714, 10.091, 19.671], [9.246, 4.568, 21.732], [0.496, 1.716, 23.748], [0.213, 8.151, 16.091], [0.352, 7.509, 18.026], [4.01, 8.608, 19.98], [9.245, 5.821, 23.316], [0.42, 3.451, 20.079], [0.496, 8.404, 22.215], [2.248, 4.567, 21.737], [9.819, 4.75, 16.275], [6.28, 9.764, 16.224], [2.844, 5.3, 14.336], [8.297, 9.655, 11.629], [7.387, 7.093, 14.221], [2.204, 1.541, 15.562], [3.655, 2.929, 16.108], [10.282, 9.211, 12.127], [9.063, 6.138, 17.827], [1.324, 5.702, 12.764], [4.095, 2.256, 18.158], [2.798, 10.427, 14.417], [4.248, 1.551, 12.173], [2.2, 3.504, 18.159], [9.125, 3.527, 17.969], [0.452, 2.123, 18.287], [5.453, 9.977, 14.149], [7.167, 7.828, 16.207], [7.557, 3.418, 20.099], [0.856, 3.262, 15.831]]}, "structure_after_r2SCAN": {"cell_angstrom": [10.5, 10.5, 29.0], "elements": "O O O O Si O O Si O Si O Si O O O O O Si Si O O Si Si Si O Si O O O Si O O O Si Si O O O Si O Si O O Si O Si O O Si O O O O O Si O O O O O O Si O Si Si O O O Si O O Si O O Hf O O O O O Hf O Hf Hf O O O Hf Hf O Hf Hf O O Hf Hf O O O O O O O O O Hf O O Hf Hf O O O O O O O Hf O O O Hf Hf Hf O Hf Hf O O O Hf O O O Hf O O O Hf O Hf O Hf O Tm Tm O O Tm Tm O Tm O Tm Tm O O O O Tm O O O O", "tags": "11101010110011101010101001111111010100000111000000000001100111001111000111221212221211212222211111112212122121221211212111211122221221122111212211111111111111111111", "positions_angstrom": [[2.725, 6.142, 11.32], [7.586, 8.306, 9.551], [9.832, 2.769, 11.918], [5.884, 2.443, 5.524], [0.682, 1.982, 11.505], [0.564, 1.267, 5.439], [7.299, 1.93, 12.21], [8.22, 1.629, 8.324], [8.83, 6.079, 9.426], [3.818, 5.432, 10.427], [4.979, 0.571, 7.289], [3.121, 4.092, 7.706], [6.008, 8.922, 11.684], [9.538, 6.322, 14.632], [4.548, 9.214, 16.134], [8.508, 2.124, 5.284], [5.879, 6.537, 18.37], [9.2, 8.319, 5.901], [1.583, 8.564, 8.971], [8.0, 7.351, 5.295], [5.701, 0.686, 10.004], [5.835, 0.018, 8.542], [7.451, 8.523, 11.132], [1.862, 1.843, 8.801], [3.276, 1.653, 5.655], [4.465, 7.794, 9.05], [8.412, 2.117, 9.83], [3.142, 5.005, 9.015], [10.186, 5.636, 11.655], [4.17, 9.479, 14.544], [7.896, 4.365, 11.236], [0.439, 8.788, 9.974], [7.012, 6.582, 7.572], [8.754, 5.732, 11.016], [3.934, 6.487, 6.194], [3.046, 8.477, 9.558], [9.583, 1.3, 7.521], [5.411, 6.386, 5.499], [4.66, 1.943, 6.474], [0.157, 7.94, 5.252], [6.974, 6.236, 5.971], [0.788, 0.615, 12.299], [3.18, 1.946, 9.756], [8.314, 2.786, 11.304], [1.915, 0.639, 7.709], [9.534, 1.0, 5.917], [1.792, 3.168, 7.838], [2.84, 7.321, 5.334], [8.152, 7.243, 8.532], [7.395, 0.229, 8.136], [2.162, 9.77, 5.448], [4.149, 7.168, 7.635], [7.429, 4.682, 5.652], [3.195, 5.057, 6.419], [1.643, 8.293, 5.831], [9.356, 1.079, 17.895], [4.93, 6.597, 10.044], [9.048, 9.944, 5.65], [7.467, 2.858, 7.566], [7.961, 7.038, 11.773], [4.326, 4.021, 11.076], [3.516, 2.609, 11.225], [4.41, 3.12, 7.563], [1.981, 0.748, 6.064], [4.304, 6.527, 14.433], [0.666, 1.726, 9.874], [5.425, 8.987, 8.686], [1.992, 2.968, 11.854], [7.337, 3.072, 5.958], [9.196, 7.953, 7.504], [1.437, 8.235, 7.428], [10.339, 7.825, 14.598], [5.774, 6.154, 13.964], [3.331, 6.082, 18.32], [2.512, 0.78, 23.213], [0.76, 7.179, 23.637], [2.442, 1.059, 17.486], [2.516, 10.027, 21.628], [6.126, 9.007, 18.024], [6.013, 10.034, 21.625], [9.512, 0.781, 23.211], [6.013, 7.507, 21.826], [9.533, 10.23, 19.516], [6.012, 0.784, 23.209], [0.821, 0.817, 19.652], [0.905, 7.704, 13.359], [6.012, 2.257, 21.819], [5.96, 0.485, 11.972], [7.764, 8.621, 22.109], [7.763, 4.738, 23.582], [6.012, 6.033, 23.214], [0.764, 3.366, 22.111], [4.264, 4.738, 23.585], [9.186, 8.784, 13.95], [7.721, 7.58, 18.275], [7.788, 2.277, 18.403], [2.448, 8.673, 17.956], [4.224, 6.525, 16.087], [0.745, 6.166, 19.428], [6.23, 3.646, 18.001], [0.763, 4.736, 23.582], [9.513, 7.502, 21.816], [7.721, 8.858, 19.982], [7.766, 7.181, 23.636], [7.7, 0.919, 19.862], [7.764, 3.371, 22.108], [2.513, 7.499, 21.823], [0.744, 8.846, 19.9], [4.262, 8.619, 22.113], [9.527, 5.038, 19.488], [7.763, 9.988, 23.584], [0.761, 9.986, 23.579], [1.209, 5.94, 16.701], [2.513, 2.249, 21.821], [4.311, 3.891, 19.935], [6.27, 1.06, 17.64], [4.261, 7.179, 23.641], [6.145, 4.924, 19.514], [9.514, 2.252, 21.821], [9.411, 8.832, 18.09], [7.862, 6.133, 19.784], [2.884, 4.903, 16.383], [4.262, 3.37, 22.11], [4.335, 7.814, 17.775], [3.901, 8.013, 13.89], [2.489, 10.159, 19.38], [2.512, 6.03, 23.214], [6.012, 4.785, 21.627], [4.262, 1.929, 23.637], [4.264, 9.988, 23.586], [2.375, 4.929, 19.595], [7.762, 1.931, 23.634], [9.51, 10.03, 21.626], [4.232, 0.842, 19.533], [5.972, 10.274, 19.566], [9.514, 4.779, 21.625], [0.763, 1.928, 23.64], [0.433, 8.298, 15.981], [0.613, 7.679, 17.915], [4.28, 8.792, 19.863], [9.512, 6.032, 23.208], [0.68, 3.641, 19.97], [0.764, 8.616, 22.108], [2.515, 4.778, 21.63], [10.032, 4.884, 16.167], [6.572, 9.941, 16.14], [3.061, 5.436, 14.263], [8.405, 9.744, 11.537], [7.567, 7.22, 14.135], [2.461, 1.716, 15.429], [3.897, 3.115, 16.009], [10.397, 9.279, 12.073], [9.307, 6.293, 17.715], [1.425, 5.699, 12.766], [4.35, 2.428, 18.061], [2.991, 10.506, 14.358], [4.303, 1.585, 12.165], [2.454, 3.68, 18.063], [9.384, 3.682, 17.879], [0.709, 2.301, 18.165], [5.652, 10.143, 14.079], [7.394, 7.969, 16.108], [7.823, 3.613, 19.995], [1.072, 3.398, 15.75]]}, "notes_on_the_results": {"known_limit": "Where our DFT code holds a lanthanide's 4f shell in the core, it uses pslibrary's PAW files with an added f projector. That projector was set by agreement with VASP, so a repeat in VASP isn't wholly independent. "}, "run_times": ["melt and quench of 2 cells with the learned potential PET-MAD, 64 runs (164 atoms): 2,026 to 4,630 s each on 4 vCPUs (AMD EPYC, Intel Xeon).", "r²SCAN relaxation in our DFT code, 127 runs (164 atoms): 117 to 1,345 s each on 16 vCPUs (AMD EPYC, Intel Xeon).", "HSE06 single point in our DFT code, 4 runs (164 atoms): 503 to 930 s each on 16 vCPUs (AMD EPYC, Intel Xeon)."]}